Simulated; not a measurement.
{"subject": "a clean grain boundary", "material": "Al2O3 (corundum)", "boundary": "(10-11) twin boundary", "method": "Plane-wave PAW DFT in our DFT code, at 0 K, without vibrations or spin–orbit coupling. The cell is a periodic bicrystal of 230 atoms, with two equivalent boundaries about 15 Å apart. r²SCAN relaxed its atoms (to 0.01 eV/Å, from a shaken start in place of the program's test for saddles) and its third vector, with the other two held at r²SCAN's bulk lattice. The boundary's energy is the bicrystal's excess over the perfect crystal, on the same k-points in the plane. The work of separation is the energy to part one boundary into two faces in the same repeat, so it has no plastic work and no larger reconstruction. The faces are as the cut leaves them, and may keep part of the boundary. They may also be rough, or rebuild within that repeat as they relax. r²SCAN relaxed the faces on a coarser mesh, and their energy is on the bicrystal's. The values in HSE06 and PBEsol are single points on r²SCAN's structures, scaled evenly to each method's own bulk volume. The bicrystal's mesh has 7 k-points (5 in HSE06), a Gaussian smearing of 0.01 eV is extrapolated to none, and the smooth cutoff's middle is 540 eV in r²SCAN, 510 eV in HSE06 and 510 eV in PBEsol. The search for lower electronic states was on for these energies.", "search": "Potentials only proposed the structures. 3,005 trials, many with annealing, varied the grains' slide and the boundary's number of atoms, in repeats of up to 5 coincidence cells, at the crystal's own composition. Most ran on the learned potential NEP89, and the learned potential PET-MAD ranked the best. The first two searches, which were independent, did not end on the same energy. r²SCAN relaxed 6 candidates, and this is the lowest that ended soundly, or the simplest within 0.003 J/m² plus 0.7% of it. The cut is the weaker in r²SCAN of the two weakest that the potential found in 737 trials, in the boundary's own repeat and a larger one. It tried flat and wavy cuts, and others from annealing which side each atom goes to, on a fitted count of broken bonds.", "lab_check": "Too few measurements could be compared to pass or fail our energies of oxides' boundaries. The mean error of r²SCAN was 0.83 J/m² for 2 loosely measured polycrystals, MgO and Al₂O₃ (45% of their size). Two or three ordered boundaries stood for each.", "our_tests": "These are of samples from all our crystals. Of 62 boundaries searched again, about three times as long and from other seeds, 4 fell by 3 to 5% in energy and no other by over 1%. In 30, grains 1.7 times as thick changed the energy by 1.3% on average (at most 6.5%), and the excess volume by 0.03 Å (10% of its mean). Relaxing 13 again, with no symmetry and the program's own tolerances and test for saddles, left 12 within 0.5%, while one grain of the other transformed. On six, VASP's r²SCAN was within 3% of our DFT code's in the work of separation, and in the energy within 4%, or 0.003 J/m² for a twin of 0.02.", "doubts": ["Its work of separation is an upper bound, as a larger repeat or a further search may find a weaker cut.", "Some of these results are doubtful; see the notes after them."], "geometry": {"relation": "The upper grain is the lower one turned by 180° about the boundary's normal.", "disorientation_deg": 69, "lower_grain's_directions": {"x": "[-12-10]", "y": "[-1012]"}, "r²SCAN_lattice_constants_A": [4.759, 4.759, 12.995], "space_group": "R-3c", "in_series": ["twins by 180° about the boundary's normal"]}, "boundary_energy_J_m2": {"r²SCAN": 1.222, "HSE06": 1.21, "PBEsol": 1.186}, "work_of_separation_J_m2": {"r²SCAN": 3.25, "HSE06": 2.99, "PBEsol": 3.12}, "agreement": "The methods agree on the sign of the boundary's energy, and span 3% of r²SCAN's value. The methods agree on the sign of the work of separation, and span 8% of r²SCAN's value.", "r²SCAN_plain_faces": {"about": "r²SCAN relaxed the perfect crystal's slab, 14 Å thick or more and in its smallest repeat, at the flat cut on this plane that the potential found weakest. Where the grains' planes differ, it's the mean of their two slabs. Those faces may be polar, and then lie far above the reconstructed ones that a real crystal would have. The work to those faces is the work of that cleaving less the boundary's energy.", "work_of_cleaving_the_perfect_crystal_J_m2": 4.84, "work_of_separation_to_those_faces_J_m2": 3.61}, "r²SCAN_form": {"about": "A bond joins unlike atoms within 2.46 Å, so any between like atoms go uncounted. An atom is disturbed if its nearest shells, of twelve or more atoms, lie, as a root mean square, over a tenth of the shortest bond from their places in either grain. A hole's radius is the distance from its middle to the nearest nucleus. Counts are for one boundary.", "excess_volume_A3_per_A2": 0.1, "repeat_in_coincidence_cells": 3, "repeat's_area_A2": 64.9, "the_boundary's_plane_is": "no mirror or glide plane", "disturbed_atoms_per_nm2": 55.5, "net_bonds_missing_per_nm2": 3.1, "bonds_cut_in_separation_per_nm2": 29.3, "shortest_distances_A": {"bicrystal": {"Al–Al": 2.57, "Al–O": 1.67, "O–O": 2.36}, "bulk": {"Al–Al": 2.65, "Al–O": 1.86, "O–O": 2.53}}, "roomiest_hole's_radius_A": {"bicrystal": 1.96, "bulk": 1.93}}, "r²SCAN_sites": {"about": "The 12 most disturbed of the boundary's unlike sites, and then the bulk's.", "columns": ["element", "height_over_the_boundary_A", "in_each_repeat", "bonds", "shortest_bond_A", "mean_bond_A", "voronoi_volume_A3", "bader_charge_e"], "rows": [["Al", -0.09, 1, 5, 1.67, 1.85, 7.7, 2.58], ["O", -0.15, 1, 3, 1.67, 1.72, 9.6, -1.73], ["O", -0.15, 1, 4, 1.84, 1.89, 9.4, -1.74], ["O", -0.19, 1, 3, 1.76, 1.77, 10.4, -1.72], ["Al", 0.06, 1, 6, 1.79, 1.98, 7.8, 2.59], ["Al", -0.27, 1, 6, 1.81, 1.96, 7.7, 2.6], ["Al", 1.16, 1, 5, 1.76, 1.83, 7.4, 2.58], ["O", 0.57, 1, 4, 1.83, 1.93, 9.7, -1.72], ["Al", -0.36, 1, 6, 1.78, 1.94, 7.4, 2.6], ["O", -0.85, 1, 4, 1.79, 1.93, 9.5, -1.72], ["O", 0.62, 1, 4, 1.78, 1.94, 9.6, -1.72], ["Al", -1.39, 1, 6, 1.76, 1.92, 7.1, 2.6], ["Al", "bulk", null, 6, 1.86, 1.91, 7.2, 2.6], ["O", "bulk", null, 4, 1.86, 1.91, 9.4, -1.73]]}, "band_edges_eV": {"about": "The bicrystal's levels are of its sampled k-points alone, which can miss their extremes by tenths of an eV, and a level within about 0.05 eV of an edge can't be told from it. The grains' edges are the perfect crystal's, aligned by the potentials at the atoms in their middles, and where the grains differ, the edge nearer to midgap is taken, and their offset alone narrows the cell's gap. A level beyond its edge, or a gap wider than the crystal's, comes from that sampling or the thin grains, and means only that no level was found in the gap there.", "r²SCAN": {"gap": 6.5, "the_perfect_crystal's_gap": 7.15, "highest_filled_level_over_the_valence_edge": 0.38, "lowest_empty_level_over_the_conduction_edge": -0.16, "upper_grain's_edges_over_the_lower's": 0.11}, "HSE06": {"gap": 7.55, "the_perfect_crystal's_gap": 8.16, "highest_filled_level_over_the_valence_edge": 0.33, "lowest_empty_level_over_the_conduction_edge": -0.17, "upper_grain's_edges_over_the_lower's": 0.11}, "PBEsol": {"gap": 5.43, "the_perfect_crystal's_gap": 6.04, "highest_filled_level_over_the_valence_edge": 0.37, "lowest_empty_level_over_the_conduction_edge": -0.13, "upper_grain's_edges_over_the_lower's": 0.11}}, "r²SCAN_other_forms": [{"repeat_in_coincidence_cells": 3, "boundary_energy_J_m2": 1.258, "excess_volume_A3_per_A2": 0.11}, {"repeat_in_coincidence_cells": 3, "boundary_energy_J_m2": 1.273, "excess_volume_A3_per_A2": 0.1}], "r²SCAN_structure": {"about": "The relaxed bicrystal, in Cartesian Å. One boundary lies at z = 15.16, and the other at about 0.", "cell": [[11.899, -4.544, 0.0], [2.38, 4.544, 0.0], [2.509, -0.175, 30.326]], "atoms": ["Al 6.03 1.94 0.01", "Al 8.27 -2.59 0.09", "O 4.99 -1.24 0.58", "O 2.68 3.39 0.59", "O 9.83 -1.29 0.69", "Al 8.30 -0.02 1.01", "Al 3.61 -0.13 1.11", "Al 13.08 -0.08 1.12", "O 2.02 0.80 1.24", "O 6.66 0.75 1.29", "O 11.43 0.77 1.35", "O 12.20 -1.60 1.70", "O 7.60 -1.63 1.73", "O 5.19 2.88 1.76", "Al 5.94 -0.91 2.08", "Al 3.60 3.69 2.11", "Al 10.65 -0.79 2.27", "O 11.64 -4.13 2.57", "O 9.23 0.41 2.58", "O 4.51 0.38 2.59", "Al 1.18 1.69 2.80", "Al 5.94 1.64 2.91", "Al 8.32 -2.84 2.94", "O 2.81 2.46 3.26", "O 7.59 2.42 3.28", "O 9.96 -2.09 3.35", "O 1.92 0.04 3.69", "O 6.69 0.02 3.73", "O 11.44 0.05 3.78", "Al 3.55 0.81 4.10", "Al 8.31 0.81 4.13", "Al 10.73 -3.72 4.14", "O 12.17 -2.46 4.47", "O 5.02 2.07 4.48", "O 7.40 -2.47 4.51", "Al 3.57 3.34 4.87", "Al 5.95 -1.21 4.89", "Al 10.71 -1.21 4.95", "O 4.30 -0.45 5.26", "O 13.82 -0.44 5.27", "O 9.06 -0.44 5.29", "O 2.84 1.69 5.69", "O 7.60 1.69 5.71", "O 9.99 -2.85 5.74", "Al 5.94 2.46 6.05", "Al 13.09 -2.09 6.05", "Al 8.32 -2.08 6.08", "O 4.49 3.72 6.44", "O 6.87 -0.83 6.46", "O 11.64 -0.82 6.49", "Al 3.57 0.43 6.85", "Al 8.33 0.44 6.88", "Al 13.09 0.43 6.89", "O 5.22 1.21 7.21", "O 12.36 -3.33 7.22", "O 9.98 1.21 7.24", "O 4.29 -1.21 7.66", "O 13.82 -1.21 7.67", "O 9.06 -1.21 7.69", "Al 3.57 4.11 8.01", "Al 5.95 -0.44 8.02", "Al 10.71 -0.43 8.05", "O 2.64 0.82 8.41", "O 7.41 0.83 8.43", "O 12.17 0.82 8.45", "Al 5.95 2.08 8.82", "Al 13.08 -2.45 8.85", "Al 8.34 -2.46 8.85", "O 4.29 2.85 9.16", "O 6.68 -1.69 9.19", "O 11.44 -1.69 9.21", "O 5.22 0.44 9.61", "O 12.35 -4.10 9.63", "O 9.98 0.45 9.64", "Al 3.57 1.21 9.95", "Al 8.33 1.21 10.01", "Al 10.71 -3.34 10.03", "O 6.87 2.47 10.39", "O 9.26 -2.07 10.42", "O 14.00 -2.08 10.43", "Al 3.55 3.72 10.76", "Al 5.97 -0.81 10.77", "Al 10.72 -0.81 10.80", "O 2.84 -0.05 11.12", "O 7.59 -0.02 11.17", "O 12.36 -0.04 11.21", "O 4.32 2.09 11.55", "O 9.06 2.12 11.61", "O 11.47 -2.46 11.64", "Al 5.96 2.84 11.96", "Al 8.34 -1.64 11.99", "Al 13.10 -1.69 12.10", "O 9.77 -0.38 12.31", "O 5.05 -0.41 12.32", "O 14.54 -0.42 12.33", "Al 3.63 0.79 12.63", "Al 10.68 -3.69 12.78", "Al 8.34 0.91 12.82", "O 9.09 -2.88 13.14", "O 6.67 1.63 13.16", "O 2.08 1.60 13.20", "O 5.23 3.77 13.55", "O 7.62 -0.75 13.61", "O 12.26 -0.80 13.65", "Al 13.10 -4.46 13.78", "Al 10.67 0.13 13.79", "Al 5.97 0.02 13.89", "O 4.44 1.29 14.21", "O 11.60 -3.39 14.31", "O 9.29 1.24 14.32", "Al 6.01 2.59 14.80", "Al 8.25 -1.94 14.89", "O 5.20 -1.13 14.97", "O 14.93 -1.04 15.01", "O 10.10 -1.14 15.02", "Al 3.04 1.84 15.07", "Al 11.78 -1.86 15.22", "O 6.29 1.03 15.74", "O 11.13 1.12 15.78", "O 13.52 -3.40 15.80", "Al 14.29 0.06 16.20", "Al 9.58 0.17 16.22", "Al 4.86 -0.06 16.33", "O 8.00 -0.85 16.43", "O 5.59 3.61 16.46", "O 12.69 -0.83 16.47", "O 3.93 1.49 16.83", "O 11.22 -2.93 16.89", "O 8.80 1.54 17.05", "Al 7.23 0.76 17.29", "Al 11.97 0.80 17.33", "Al 2.38 0.68 17.41", "O 15.23 -0.50 17.70", "O 10.52 -0.46 17.74", "O 5.76 -0.49 17.78", "Al 4.81 2.72 17.97", "Al 7.21 -1.76 18.04", "Al 11.96 -1.72 18.10", "O 6.44 1.99 18.44", "O 8.87 -2.51 18.47", "O 13.58 -2.54 18.47", "O 12.72 -0.10 18.90", "O 3.16 -0.14 18.90", "O 7.92 -0.15 18.91", "Al 9.58 -0.88 19.27", "Al 14.35 -0.91 19.28", "Al 4.81 -0.93 19.30", "O 3.90 2.37 19.62", "O 11.05 -2.15 19.66", "O 8.65 2.38 19.67", "Al 7.20 1.10 20.06", "Al 11.96 1.14 20.07", "Al 2.44 1.12 20.08", "O 10.32 0.36 20.43", "O 5.54 0.35 20.44", "O 12.70 -4.19 20.44", "O 6.47 2.76 20.87", "O 13.62 -1.78 20.87", "O 8.86 -1.77 20.88", "Al 4.82 1.99 21.21", "Al 9.58 2.00 21.22", "Al 11.96 -2.54 21.23", "O 3.36 0.74 21.63", "O 8.12 0.73 21.63", "O 12.89 0.74 21.63", "Al 9.58 -0.52 22.03", "Al 14.34 -0.52 22.04", "Al 4.83 -0.53 22.04", "O 4.09 3.25 22.38", "O 11.24 -1.29 22.39", "O 6.47 -1.30 22.39", "O 5.55 1.12 22.83", "O 10.31 1.12 22.83", "O 12.69 -3.42 22.84", "Al 11.96 0.35 23.19", "Al 2.44 0.35 23.19", "Al 7.20 0.35 23.19", "O 6.28 3.63 23.59", "O 13.42 -0.91 23.60", "O 8.67 -0.91 23.60", "Al 4.83 2.36 23.99", "Al 9.59 2.37 24.00", "Al 11.97 -2.17 24.02", "O 7.93 1.60 24.35", "O 3.17 1.60 24.35", "O 10.32 -2.94 24.35", "O 11.24 -0.52 24.79", "O 15.99 -0.53 24.79", "O 6.47 -0.54 24.79", "Al 14.35 -1.30 25.14", "Al 7.20 3.23 25.15", "Al 9.58 -1.27 25.17", "O 10.52 1.99 25.56", "O 5.73 1.97 25.56", "O 12.89 -2.54 25.61", "Al 11.97 0.76 25.93", "Al 14.33 -3.81 25.94", "Al 7.21 0.70 25.96", "O 8.86 -0.02 26.31", "O 13.63 -0.04 26.32", "O 4.06 -0.08 26.33", "O 15.10 -2.18 26.75", "O 7.92 2.34 26.75", "O 10.35 -2.17 26.78", "Al 4.83 1.54 27.13", "Al 9.58 1.59 27.18", "Al 11.98 -2.89 27.25", "O 11.03 0.31 27.45", "O 6.26 0.29 27.49", "O 13.45 -4.22 27.52", "Al 14.40 -0.85 27.81", "Al 4.82 -0.97 27.90", "Al 9.55 -0.93 27.93", "O 7.99 -1.71 28.18", "O 5.56 2.76 28.34", "O 12.86 -1.67 28.40", "O 4.10 0.66 28.75", "O 13.58 0.76 28.77", "O 8.79 0.68 28.79", "Al 11.93 -0.11 28.90", "Al 7.21 -0.34 29.00", "Al 4.88 4.31 29.02", "O 15.17 -1.32 29.43", "O 5.65 -1.29 29.44", "O 10.49 -1.21 29.49", "Al 5.01 1.68 30.00", "Al 13.75 -2.01 30.15", "O 6.69 0.97 30.21", "O 13.76 -3.68 30.21", "O 11.59 0.95 30.26"]}, "notes_on_the_results": {"doubts": ["Few or none of the search's random starts led straight to this form, so a lower one may well exist."]}, "run_times": ["search for the boundary's low forms, on the learned potential NEP89 (in LAMMPS) and the learned potential PET-MAD, 5 runs: 1,225 to 1,664 s each on 16 vCPUs (AMD EPYC, Intel Xeon).", "r²SCAN relaxation of the bulk, in our DFT code (10 atoms): 10 s on 16 vCPUs (AMD EPYC).", "r²SCAN relaxation of one form of the boundary, with single points of it and of the perfect crystal, in our DFT code, 3 runs (230 atoms): 48 to 50 s each on 32 vCPUs (AMD EPYC).", "r²SCAN relaxation of one form of the boundary, with single points of it and of the perfect crystal, in our DFT code, 3 runs (80 to 160 atoms): 27 to 71 s each on 16 vCPUs (AMD EPYC).", "choice of the supercell (460 atoms): 2 s on 16 vCPUs (AMD EPYC).", "r²SCAN relaxation of the boundary's supercell, in our DFT code, 2 runs (460 atoms): 22 to 44 s each on 32 vCPUs (AMD EPYC).", "search for the weakest cut, on the learned potential PET-MAD (230 atoms): 284 s on 16 vCPUs (Intel Xeon).", "r²SCAN relaxation and single point of the cleaved cell, in our DFT code, 2 runs (230 atoms): 116 to 129 s each on 32 vCPUs (AMD EPYC).", "r²SCAN single points of the bicrystal and the perfect crystal, in our DFT code, 3 runs (230 atoms): 63 to 197 s each on 32 vCPUs (AMD EPYC).", "search for the weakest cut, by annealing on broken bonds and then on the learned potential PET-MAD (230 atoms): 1,644 s on 16 vCPUs (AMD EPYC).", "search for the weakest cut, on the learned potential PET-MAD (460 atoms): 867 s on 32 vCPUs (AMD EPYC).", "search for the weakest cut, by annealing on broken bonds and then on the learned potential PET-MAD (460 atoms): 2,127 s on 32 vCPUs (AMD EPYC).", "r²SCAN relaxation and single point of the cleaved cell, in our DFT code, 3 runs (40 to 230 atoms): 20 to 24 s each on one H100.", "HSE06 relaxation of the bulk, in our DFT code (10 atoms): 80 s on 16 vCPUs (AMD EPYC).", "HSE06 single points of the bicrystal and the perfect crystal, in our DFT code (230 atoms): 53 s on one H200.", "HSE06 single point of the cleaved cell, in our DFT code (230 atoms): 62 s on one H100.", "PBEsol relaxation of the bulk, in our DFT code (10 atoms): 12 s on 16 vCPUs (AMD EPYC).", "PBEsol single points of the bicrystal and the perfect crystal, in our DFT code (230 atoms): 160 s on 32 vCPUs (Intel Xeon).", "PBEsol single point of the cleaved cell, in our DFT code (230 atoms): 13 s on one H100.", "search for the perfect crystal's weakest flat cut, on the learned potential PET-MAD (40 atoms): 41 s on 8 vCPUs (Intel Xeon)."]}